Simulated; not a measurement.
{"formula": "C14H14N4O7", "space_group": "P2_1", "property": "refractive index and optical absorption", "method": {"name": "r²SCAN+rVV10 by independent particles, moved to HSE06's gap, without excitons, local fields, phonons or spin–orbit coupling", "program": "dft", "known_error": "In our tests on three crystals of molecules or rare-gas atoms the refractive index was 6 to 9% too high, partly because their relaxed cells are denser than the measured ones."}, "notes": ["Local fields, which are strong in a molecule or a molecular ion, would lower the index most along its bonds, and can halve the birefringence, though they hardly changed a carbonate's.", "The onsets rest on HSE06's gap, which is too narrow in such crystals, and leave out excitons, which lower a real edge and so take back much of that error, or reverse it. In our two tests, that gap lay 0.3 and 0.4 eV above the measured edge of absorption.", "Coordinates of k are in the reciprocal axes of the conventional cell."], "caution": "The crystal's structure or ground state is in some doubt; see the notes after the results.", "values": {"refractive_index_at_long_wavelengths": 1.8, "electronic_permittivity": 3.23, "refractive_index_at_589_nm": 1.93, "refractive_index_at_589_nm_by_polarisation": {"along a": 1.56, "along c": 1.96, "along b": 2.22}, "birefringence_at_long_wavelengths": 0.441, "birefringence_at_589_nm": 0.66, "abbe_number": null, "onset_of_direct_absorption_at_1_per_μm_eV": 2.62, "onset_above_band_gap_eV": 0.01, "onset_of_direct_absorption_at_10_per_μm_eV": 2.87, "direct_absorption_at_589_nm_per_μm": 0, "efficiency_of_an_ideal_solar_cell_0.5_μm_thick_by_direct_absorption_percent": 9.5}, "structure": {"cell": {"a": 6.229, "b": 7.795, "c": 15.192, "beta": 89.55}, "sites": [["C", "2a", 0.0365, 0.0022, 0.3183], ["C", "2a", 0.0551, 0.3087, 0.2671], ["C", "2a", 0.0862, 0.8397, 0.2653], ["C", "2a", 0.1372, 0.8543, 0.6777], ["C", "2a", 0.1426, 1, 0.4088], ["C", "2a", 0.2511, 0.8367, 0.9284], ["C", "2a", 0.2501, 0.6852, 0.9783], ["C", "2a", 0.2533, 0.9942, 0.969], ["C", "2a", 0.2602, -0.003, 0.0614], ["C", "2a", 0.256, 0.6866, 0.0705], ["C", "2a", 0.2662, 0.8434, 0.1107], ["C", "2a", 0.2797, 0.8888, 0.2059], ["C", "2a", 0.2889, 0.0885, 0.2062], ["C", "2a", 0.3467, 0.1547, 0.5115], ["H", "2a", 0.0486, 0.3099, 0.7772], ["H", "2a", 0.0974, 0.8523, 0.6078], ["H", "2a", 0.1361, 0.5103, 0.6691], ["H", "2a", 0.1186, 0.7285, 0.3065], ["H", "2a", 0.1896, 0.9826, 0.6957], ["H", "2a", 0.2693, 0.7642, 0.6876], ["H", "2a", 0.2496, 0.8281, 0.8575], ["H", "2a", 0.2217, 0.1871, 0.5591], ["H", "2a", 0.2527, 0.1122, 0.9316], ["H", "2a", 0.273, 0.2579, 0.0936], ["H", "2a", 0.2552, 0.5689, 0.1081], ["H", "2a", 0.4647, 0.2569, 0.5072], ["H", "2a", 0.4396, 0.1386, 0.2321], ["H", "2a", 0.4234, 0.0342, 0.5292], ["O", "2a", 0.1201, 0.8811, 0.4593], ["O", "2a", 0.1598, 0.4163, 0.2257], ["O", "2a", 0.2401, 0.3909, 0.9772], ["O", "2a", 0.257, 0.524, 0.8521], ["O", "2a", 0.2528, 0.1421, 0.4252], ["O", "2a", 0.4385, 0.1864, 0.7804], ["O", "2a", 0.4685, 0.3829, 0.6805], ["N", "2a", 0.1086, 0.1399, 0.2615], ["N", "2a", 0.2487, 0.5254, 0.9339], ["N", "2a", 0.2651, 0.135, 0.1148], ["N", "2a", 0.4783, 0.8134, 0.2506]], "relaxed_in": "r²SCAN+rVV10", "starting_structure": "a measured one from the Crystallography Open Database"}, "ground_state": {"method": "r²SCAN+rVV10", "program": "dft", "energy_above_hull_meV_per_atom": 372, "magnetic_order": "none"}, "notes_on_the_results": {"notes": ["Every transition is moved up by 0.71 eV, which makes the least direct gap 2.61 eV, as in HSE06. That is also its band gap.", "The transition across r²SCAN+rVV10's least direct gap, at the zone-boundary point k = (0, 0, 0.5), is weak: its Kane energy 2|p|²/m is 0.12 eV, as a mean over polarisations. No transition at that point up to 3.0 eV higher has a mean Kane energy of 1 eV.", "Some polarisation reaches 1 per μm at 2.61 eV, and at 3.68 eV all of them do, a spread of 1.07 eV. The first polarisation lies along c and the last at 43° from c, 41° apart.", "Up to 10 eV, the mean ε₂, smoothed by 0.1 eV, has 5 peaks, of which the lowest in energy and the most prominent are 4.4 at 3.1 eV, 3.3 at 6.0 eV, 2.0 at 7.5 eV and 1.7 at 9.2 eV.", "The mean index rises by 0.2256 from 656 to 486 nm, for an Abbe number of 4.1, which doesn't count, since the crystal absorbs at or near those wavelengths.", "Sunlight (AM1.5G) offers 4.9 mA/cm² above the band gap of 2.61 eV, of which a film 500 nm thick on a mirror, with no reflection at its front, absorbs 4.5. With only the radiative loss of a perfect absorber with that gap, a film's efficiency would be 9.5%.", "The remaining notes are on the crystal's structure and ground state.", "In our tests on crystals of molecules, so narrow a gap in r²SCAN+rVV10 was typically 25 to 40% narrower than HSE06's, which may itself be too narrow."]}, "run_times": {"this_property": ["HSE06 single point with band energies (78 atoms, 18 k-points, bands at 6 k-points): 31 s on 32 vCPUs (AMD EPYC).", "r²SCAN+rVV10 single point with independent-particle optics (78 atoms, 24 k-points, 12-point k-mesh for the optics, 314 bands, k·p interpolation between the k-points): 32 s on 16 vCPUs (AMD EPYC).", "r²SCAN+rVV10 single point with independent-particle optics (78 atoms, 24 k-points, 1 k-point for the optics, 100 empty bands): 29 s on 16 vCPUs (AMD EPYC).", "Together these used 33 vCPU-minutes."]}}